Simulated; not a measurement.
{"film": "amorphous In–Ga–Zn oxide (In:Ga:Zn = 1:1:2)", "defect": "one added H", "method": "Plane-wave PAW DFT in VASP 6.6.1, with the potentials In_d, Ga_d_GW, Zn, O and H, at 450 eV, in a periodic amorphous cell of about 72 metal atoms, made self-consistent at the one k-point (¼, ¼, ¼). Each run begins with a rough one in PBEsol, which in a charged cell gives a BRMIX warning, as it starts from neutral atoms. Every run is a single point at a structure that r²SCAN relaxed in our DFT code, in a cell that a learned potential had quenched. A defect's structure is a minimum from a search about one site. It needn't be the lowest there, nor its charge the stable one. The cell has one defect for about 100 O, and a uniform background cancels any charge. Its O are matched to the perfect film's by the least movement, which also names any vacant site, and a distance from the defect is from the nearest of that site and its H. r²SCAN and LAK are meta-GGAs, and HSE06 is a screened hybrid. A shift is a core electron's binding energy, as XPS sees it, less its element's mean in the perfect cell. An initial-state shift has no hole, and is that of the depth of r²SCAN's 1s level, for the metals too. A shift with the hole comes from the cost in total energy of taking an electron from one atom's O 1s, In 3d, Ga 2p or Zn 2p shell and out of the cell, while the valence electrons relax, without spin, and the atoms and the other core electrons are held. That cost less the 1s level's depth is set against its mean over eight O, or two atoms of that metal, drawn at random from the perfect cell, and the difference is added to the initial-state shift. A defect's cell is aligned with the perfect one on the levels of the half of the atoms that lie furthest from the defect. The atoms described are any hydroxyl's O, the nearest metal to any H on metal and, where electrons are trapped, the nearby metal or pair of metals whose spheres gain most s electrons in r²SCAN. Beside an H, those must also match the metals that hold the electrons in our DFT code. If that leaves no O or no metal, the most changed one is added, which is that within 4 Å whose 1s level the defect moves most, up or down. In, Ga and Zn count as bonded to O within 2.65, 2.35 and 2.5 Å, and to H within 2.45, 2.2 and 2.25, and H to O within 1.3.", "film's_making": "The film is modelled by 8 cubic, periodic and stoichiometric cells of 162 atoms, with no surface and no hydrogen of their own. A learned potential cooled each from a melt, at 30 K/ps from 1,900 to 700 K, at no pressure. Most compositions were cooled more slowly, but those like this one then tend to crystallise. r²SCAN relaxed the cells to zero pressure, though a cube keeps a shear stress of about 1 GPa, and aged them: it put a vacancy (neutral, and +2) or a proton at each O, or a hydride beside each metal atom, relaxed, undid that and relaxed again, and kept any form that was over 0.04 eV lower with no O–O or metal–metal bond. A wider search can still find lower ones. A sputtered or ALD film isn't made so, and its structure may differ.", "known_errors": "An initial-state shift can have the wrong sign beside a defect: in our first 450 or so defects, r²SCAN's hole added 0.4 to 1.0 eV at a hydroxyl, and took 0.3 to 1.0 eV from a metal with trapped electrons, 0.2 ± 0.1 from a hydride's metal and 0.1 ± 0.2 from an O beside a vacancy. Beside a charged defect that was alone, with no free carriers, the shifts would be roughly 0.2 eV higher for each positive charge and lower for each negative one, which can be 100% of them, and that isn't added. The few drawn atoms leave the zero of the shifts with a hole unsure by about 0.04 eV, or 8% of a shift of 0.5 eV. In five defects' cells, a cutoff of 600 eV or four k-points moved r²SCAN's shifts by at most 0.01 eV, or 2% of their mean size. Between gases, such shifts were within about 5% of those of PySCF with all electrons, though each metal had only two or three gases. No larger cell was tried, and no second code has repeated a film.", "lab_check": "Against hydroxyls' measured O 1s shifts in eight crystalline hydroxides and oxyhydroxides, r²SCAN's were 14% (0.16 eV) off on average, mostly too small, which passes our bar of 25%. LAK's and HSE06's were 12% off. In amorphous InGaZnO₄, ZnGa₂O₄ and ZnAl₂O₄, seven separations of O 1s from a metal's line, less the same in that metal's own oxide, were 92% (0.23 eV) off in r²SCAN, which misses that bar, though the sources themselves scatter by 0.1 to 0.3 eV. The shifts of metal–metal bonds in GaSe and InSe had the right sign and were 33% too small, but are too few for a test. No shift at a vacancy or a hydride was checked.", "series": "XPS shifts: added H atoms in amorphous In–Ga–Zn oxide (In:Ga:Zn = 1:1:2)", "cell": {"name": "cell 6, site 156", "atoms_with_no_defect": "In18 Ga18 Zn36 O90", "side_Å": 12.8, "film's_density_g/cm³": 5.67}, "charge": "−1", "hydrogen_is": "H on metal", "atoms_within_4_Å_of_the_defect_or_described_below,_by_their_numbers_in_this_cell,_xyz_in_Å": "H 162: 0.00 0.00 0.00; Ga 33: 0.18 -0.75 -1.36; Ga 30: -0.65 2.32 0.14; In 13: 2.00 1.18 0.68; O 132: 0.87 2.06 -0.94; Zn 61: 0.48 -2.16 1.21; O 111: 0.01 -0.68 2.46; O 104: 0.30 -2.49 -0.67; O 73: -2.10 1.39 -0.60; O 92: 2.64 -0.67 0.04; O 139: 0.44 2.19 1.67; O 149: -1.39 -1.09 -2.25; O 123: 1.47 -0.49 -2.69; Zn 41: -3.18 0.02 0.23; Ga 35: -1.70 -0.17 2.95; O 156: -2.73 -1.14 1.77; Zn 56: 3.31 -0.88 -1.70; O 93: 3.04 0.15 2.49; Ga 32: -2.49 1.97 -2.34; Ga 23: -2.12 -2.76 -1.89; O 79: 2.35 -2.49 2.00", "about_this_form": ["This form came from a search for H on metal, which usually isn't the lowest at this charge: in r²SCAN a hydroxyl beside a metal–metal bond is often lower."], "atoms": [{"line": "O 1s of atom 132", "is": "the most changed O within 4 Å", "neighbours_(and_how_many_O_each_metal_has)": "Ga at 1.88 Å (4 O), In at 2.09 Å (6 O), In at 2.16 Å (5 O)", "from_the_defect_Å": 2.43, "in_the_perfect_film": "Ga at 1.84 Å (4 O), Ga at 1.90 Å (4 O), In at 2.15 Å (5 O)", "moved_from_there_Å": 1.2, "initial-state_shift_in_r²SCAN_eV": -0.66, "of_which_the_change_from_the_perfect_film_eV": -0.6, "shift_with_the_hole_eV": {"r²SCAN": -0.64, "LAK": -0.62, "HSE06": -0.63}}, {"line": "Ga 2p of atom 33", "is": "the nearest metal to an H on metal", "neighbours": "O at 1.84, 1.87 and 1.88 Å; H at 1.56 Å; nearest metal Zn at 2.94 Å", "from_the_defect_Å": 1.56, "in_the_perfect_film": "O at 1.83, 1.84, 1.86 and 1.87 Å; nearest metal Zn at 3.11 Å", "moved_from_there_Å": 0.22, "initial-state_shift_in_r²SCAN_eV": -0.13, "of_which_the_change_from_the_perfect_film_eV": 0.08, "shift_with_the_hole_eV": {"r²SCAN": -0.34, "LAK": -0.36, "HSE06": -0.37}}], "other_atoms_within_4_Å": {"columns": "the atom (and its neighbours), its distance from the defect in Å, its initial-state shift in r²SCAN, and the change in that from the perfect film, in eV", "rows": ["Ga 30 (4 O) 2.42 0.19 -0.10", "In 13 (5 O and 1 H, was 5 O) 2.42 -0.33 0.19", "Zn 61 (4 O) 2.52 -0.27 -0.07", "O 111 (InGaZn) 2.55 -0.15 -0.25", "O 104 (GaZn2) 2.59 -0.25 -0.22", "O 73 (Ga2Zn) 2.59 0.43 0.17", "O 92 (InGaZn) 2.73 -0.56 0.14", "O 139 (In2Ga) 2.79 -0.14 0.12", "O 149 (Ga2Zn) 2.86 -0.42 -0.12", "O 123 (InGaZn2) 3.11 0.25 0.17", "Zn 41 (4 O) 3.19 0.05 0.13", "Ga 35 (4 O) 3.41 0.08 -0.11", "O 156 (Ga2Zn) 3.45 -0.10 -0.03", "Zn 56 (4 O) 3.83 -0.03 0.27", "O 93 (In2Ga2) 3.94 0.44 -0.09", "Ga 32 (4 O) 3.94 0.17 0.06", "Ga 23 (4 O) 3.96 -0.24 -0.06", "O 79 (In2GaZn2) 3.97 -0.03 -0.02"]}, "initial-state_shifts_in_r²SCAN_of_the_cell's_90_O": {"mean_change_from_the_perfect_film_of_the_11_within_4_Å_eV": -0.07, "greatest_eV": {"here": 1.33, "at_the_same_sites_in_the_perfect_film": 1.36}, "number_over_+0.8_eV": {"here": 3, "at_the_same_sites_in_the_perfect_film": 3}}, "rough_addition_to_the_shifts_beside_the_defect_if_it_were_alone,_with_no_background_or_free_carriers,_as_a_point_charge_in_the_film's_calculated_static_permittivity_eV": -0.23, "mean_seconds_for_one_hole_on_16_vCPUs,_with_the_last_two_starting_from_r²SCAN's_orbitals": {"the start in PBEsol": 232, "r²SCAN": 497, "LAK": 526, "HSE06": 2809}, "run_times": ["r²SCAN ground state, with core levels and field gradients, in VASP, 2 runs (162 to 163 atoms): 575 to 832 s each on 16 vCPUs (AMD EPYC).", "single points with a core hole in r²SCAN, then LAK, then HSE06, in VASP, 2 runs (163 atoms): 3,554 to 4,579 s each on 16 vCPUs (AMD EPYC).", "LAK ground state, with core levels and field gradients, in VASP (163 atoms): 730 s on 16 vCPUs (Intel Xeon).", "HSE06 ground state, with core levels and field gradients, in VASP (163 atoms): 2,888 s on 16 vCPUs (AMD EPYC)."]}